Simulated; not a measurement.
{"formula": "In2GaF5", "space_group": "C2/c", "property": "point defect", "of": {"defect": "Sn on In's site"}, "method": {"name": "HSE06 supercell at one k-point, with the atoms held where r²SCAN+rVV10 left them after a search in PBEsol, and corrected for its size", "program": "VASP 6.6.1, with our DFT code for the band gap and the permittivities, and pydefect 0.10.1 for the correction"}, "notes": ["Charges from +1 to −3 were calculated, in a supercell of 80 atoms whose images lie 10.8 Å apart. There, at one mean-value k-point, away from Γ, VASP relaxed 20 defect structures with PBEsol, and then, with r²SCAN+rVV10, the best at each charge that the defect held. A relaxation stops, often at its first step in the second functional, once it is predicted to gain under 4 meV more in the first or 8 meV in the second, and that gain is counted. One that runs out of steps may have up to 50 meV left. The size correction (after Kumagai and Oba) uses a static permittivity of 12 to 40 by axis.", "Only the nearest neighbours are listed, so longer bonds may be left out.", "The remaining notes are on the crystal's structure and ground state.", "The gap of a halide in r²SCAN+rVV10 is typically 25 to 35% too narrow, by our tests."], "caution": "Some of these results are doubtful; see the notes after them.", "values": {"host_band_gap_eV": 2.91, "stable_charges": null, "transition_levels": [{"charges": "+1/-1", "above_valence_band_eV": 2.08, "below_conduction_band_eV": 0.83}, {"charges": "-1/-2", "above_valence_band_eV": null, "below_conduction_band_eV": null}, {"charges": "-2/-3", "above_valence_band_eV": null, "below_conduction_band_eV": null}]}, "structure": {"cell": {"a": 17.785, "b": 4.967, "c": 7.229, "beta": 123.61}, "sites": [["In", "8f", 0.1591, 0.5361, 0.5122], ["Ga", "4a", 0, 0, 0], ["F", "4e", 0, 0.8447, 0.25], ["F", "8f", 0.062, 0.3107, 0.1622], ["F", "8f", 0.111, 0.1574, 0.6039]], "relaxed_in": "r²SCAN+rVV10", "starting_structure": "a calculated one from the Alexandria database"}, "ground_state": {"method": "r²SCAN+rVV10", "program": "our DFT code", "energy_above_hull_meV_per_atom": 35, "magnetic_order": "none"}, "notes_on_the_results": {"notes": ["VASP then ran HSE06 on five of the defect's structures and on the perfect cell, with the atoms held. Those are the states that were stable in r²SCAN or might become so, and the hybrid hasn't tested any other charge. The valence-band top is the perfect cell's highest level, moved by r²SCAN's step from its k-point to the true top, and the gap of 2.9 eV is HSE06's by our DFT code.", "The study in r²SCAN has these doubts. At a charge of −2, but for the move of the conduction-band bottom to HSE06's, electrons are bound hardly more deeply than in the perfect crystal, if at all, and may lie on the host. So that charge isn't counted. Whether a charge more negative than 0 is stable isn't known, since that turns on an energy that this method can't give. The hybrid ran only on its structures, so a level beside a charge of −2 isn't settled here either.", "As the Fermi level rises through the gap, the defect's charge seems to go from +1 to −1, then −2, then −3. (+1/−1) lies 2.08 eV above the valence-band top and 0.83 eV below the conduction-band bottom. It takes more than one electron at once, but there the charge 0 lies 0.04 eV higher, so near that a negative U isn't shown. (−1/−2) isn't settled, and came out 2.13 eV above the valence-band top and 0.78 eV below the conduction-band bottom. (−2/−3) isn't settled, and came out 2.33 eV above the valence-band top and 0.58 eV below the conduction-band bottom.", "Counting from the valence-band top, the study from r²SCAN+rVV10's energies, in the same gap, has (+1/0) at 2.01 eV; (0/−2) at 2.06 eV; (−2/−3) at 2.31 eV. Not all of that study's levels are settled.", "At a charge of +1, it has 4 F at 2.17 to 2.37 Å, where In had 3 F at 2.31 to 2.61 Å, and lies 0.4 Å off the site. At a charge of −1, it has 2 F at 2.44 to 2.61 Å and 1 In at 2.90 Å, where In had 3 F at 2.31 to 2.61 Å (of which 3 F are now 3.28 to 4.11 Å away), and lies 1.4 Å off the site, and 3 In atoms have moved 1.0 to 1.2 Å towards the defect's site. At a charge of −2, with one unpaired electron and 66% of the atoms' spin on one Sn and one In, it has 2 F at 2.44 to 2.54 Å, where In had 3 F at 2.31 to 2.61 Å (of which 2 F are now 3.43 to 3.70 Å away), and lies 1.4 Å off the site, and 2 In atoms have moved 0.8 to 0.9 Å off their sites. At a charge of −3, it has 2 F at 2.41 to 2.63 Å, where In had 3 F at 2.31 to 2.61 Å (of which 2 F are now 3.48 to 3.63 Å away), and lies 1.4 Å off the site, and 3 In atoms have moved 0.7 to 0.9 Å off their sites.", "HSE06 often makes so wide a gap too narrow, by a few tenths of an eV or, in the widest, by over 2 eV, so levels may lie further from one edge or both than is given, and one just inside the true gap may be missed.", "The remaining notes are on the crystal's structure and ground state.", "The crystal's relaxation moved far from the starting structure."], "on_the_method": {"known_error": "Twenty donors' levels were 0.13 eV from measured ones on average, but the eight deeper than 0.1 eV were 0.3 off and the worst 1.2."}}, "run_times": {"this_property": ["Our DFT code, r²SCAN single point (16 atoms, 50 k-points): 10 s on 4 vCPUs (AMD EPYC).", "Our DFT code, r²SCAN single point (16 atoms, 160 k-points): 9 s on 16 vCPUs (AMD EPYC).", "Our DFT code, r²SCAN single point with band energies (16 atoms, 50 k-points, bands at 102 k-points): 12 s on 16 vCPUs (AMD EPYC).", "Our DFT code, r²SCAN single point with band energies, 2 runs (16 atoms, 50 k-points): 13 s (bands at 17 k-points) and 16 s (bands at 31 k-points) on 4 vCPUs (AMD EPYC).", "Our DFT code, HSE06 single point with band energies (16 atoms, 50 k-points, bands at 4 k-points): 2.8 min on 16 vCPUs (AMD EPYC).", "Our DFT code, r²SCAN single point with band energies (16 atoms, 72 k-points, bands at 4 k-points): 13 s on 4 vCPUs (AMD EPYC).", "Our DFT code, r²SCAN DFPT Γ-point phonons, permittivity and Born charges with their ground state (16 atoms, 72 k-points, further k-points of its own for the field's response): 65 s on 16 vCPUs (AMD EPYC).", "pydefect, finite-size charge corrections, 25 runs: 2 to 5 s each on 4 vCPUs (AMD EPYC), summing to 70 s.", "Its runs, timed or not, include those on the perfect crystal, and the semilocal search for the defect's structures."]}}